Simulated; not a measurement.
{"material": "amorphous SiO₂/largely crystalline HfO₂ with an oxide layer of 75% Ge and 25% Zr", "family": "dipole layers between amorphous silica and largely crystalline hafnia", "design": {"dopant": "Zr", "codopant": "Ge", "share": 75}, "added_cations_1e14_per_cm2": {"Ge": 5.44, "Zr": 1.81}, "method": "Learned potentials made this structure. NEP89 quenched the two films, and PET-MAD relaxed them, and then, with every mass set to 25 u, melted the middle of the stack at 5000 K, held it at 3200 K for 4.5 ps, cooled it to 1400 K in 9 ps and then to 100 K, and relaxed it. r²SCAN at 500 eV (PAW, Γ point, dipole correction) then relaxed it for up to 12 steps, towards 0.12 eV/Å. Atoms tagged 0 stayed where the potentials put them, and those tagged 2 moved as one body. The undoped stacks' and crystalline oxides' values were calculated beforehand in the DFT code, with the same PAW files. A threshold shift is the vacuum step of a blank, which is the same stack with a layer of HfO₂, less this stack's.", "check_against_measurements": "This method missed its check: for six elements, differences between mean shifts were 0.32 V off, where 0.25 was allowed and predicting no change gives 0.44. That supports a large change's direction, and not its size. The other quantities are unchecked. No measured shift was compared for Ge. No measured shift was compared for Zr.", "limits": "There is no silicon channel, gate metal or fixed charge, and the layer was put at the interface by hand. The potentials have no explicit long-range electrostatics. PET-MAD's energies favour large dipoles more than r²SCAN's do, so it probably exaggerates differences between layers. The slab's free faces can set its gap. The melt's height is fixed by an assumed volume for each oxide, which the added thickness mostly repeats.", "note": "This is one small glass. Its step scatters from glass to glass by 0.6 to 1.2 V, depending on the layer, so only the mean of many is a prediction. A state's shares are as the DFT code divides it among the atoms, and another division would give other shares.", "zero_of_the_shifts": "The blank only adds HfO₂ to HfO₂, which should shift nothing, yet its vacuum step lies 0.26 ± 0.05 V from that of the stack with no layer, for an unknown cause. So the zero of these shifts is unsure by about that much, and those from the blank were mostly more negative than the measured ones. This layer's mean shift is negative from the blank and positive from the stack with no layer, so the calculation doesn't show which way it moves a threshold.", "threshold_shift_of_all_cells_V": {"mean": -0.076, "standard_error": 0.07, "cells": 124, "mean_from_the_stack_with_no_layer": 0.179}, "r2SCAN": {"vacuum_step_hafnia_less_silica_eV": -1.098, "slab_gap_eV": 4.145, "highest_filled_state_shares": {"O": 0.95, "Si": 0.0, "Hf": 0.04, "Zr": 0.0, "Ge": 0.0}, "lowest_empty_state_shares": {"O": 0.52, "Si": 0.02, "Hf": 0.27, "Zr": 0.04, "Ge": 0.15}, "threshold_shift_V": 0.13, "largest_force_left_eV_per_angstrom": 0.102, "dopants": {"Ge": {"effective_coordination_number": 4.12, "oxygen_bond_angstrom": 1.767, "share_of_its_oxygens_on_Si": 0.36, "share_of_its_oxygens_on_Hf": 0.45}, "Zr": {"effective_coordination_number": 5.07, "oxygen_bond_angstrom": 2.059, "share_of_its_oxygens_on_Si": 0.22, "share_of_its_oxygens_on_Hf": 0.67}}, "Si_O_Si_bridges": 43, "oxygens_on_one_Si": 10, "O_O_bonds": 0}, "structure_from_the_learned_potentials": {"cell_angstrom": [10.5, 10.5, 29.0], "elements": "O O O Si O O Si O O Si Si Si O O Si Si O Si O Si O Si Si Si O O Si O Si O O O Si Si O O Si O O Si O O Si O O O O O O O O O O Si O Si Si O O Si O O O O O O O O Si O O O O Hf Hf O O O O O O O O Hf Hf O O Hf O O O Hf O O O O Hf Hf O O O O Hf O Hf O O O Hf O Hf Hf O O O O O Hf Hf Hf O O O Hf Hf O O Hf O Hf O O O Hf O Hf O O O O Hf O Hf O O O O O Zr Ge O O O Ge Zr O O O O O Ge Ge O O Ge O O Ge", "tags": "011011110011110001000010000011011101011110111101000011001110011110001010212112212221211212111111112222111222212212111221122122111222221121122211111111111111111111111111", "positions_angstrom": [[9.99, 1.163, 5.328], [7.535, 0.731, 11.024], [6.501, 9.705, 13.052], [6.334, 0.602, 7.117], [10.345, 8.248, 9.275], [6.015, 4.112, 13.657], [6.744, 2.692, 13.36], [3.713, 2.247, 10.539], [8.33, 4.993, 7.82], [7.31, 4.896, 9.084], [10.473, 1.661, 9.25], [4.493, 8.877, 9.855], [7.867, 8.831, 10.177], [9.941, 2.734, 10.335], [10.016, 8.405, 7.708], [2.273, 7.023, 6.938], [2.165, 5.665, 6.04], [7.678, 7.318, 10.642], [5.89, 4.426, 8.404], [10.462, 2.546, 6.117], [2.137, 4.033, 8.109], [7.879, 7.685, 5.894], [3.627, 3.714, 11.312], [8.198, 4.75, 6.203], [9.816, 9.944, 7.207], [5.176, 10.099, 6.565], [4.969, 8.501, 6.787], [7.59, 0.715, 6.099], [2.8, 3.449, 14.411], [7.026, 6.444, 9.465], [8.616, 7.689, 7.332], [3.246, 3.35, 12.841], [9.014, 3.544, 11.373], [0.03, 7.034, 10.328], [2.608, 6.528, 8.463], [7.872, 4.182, 10.391], [9.007, 10.452, 5.882], [1.139, 7.431, 11.426], [2.506, 4.626, 10.58], [7.989, 10.38, 9.741], [5.398, 9.915, 10.752], [3.49, 7.952, 6.343], [5.11, 6.447, 11.755], [9.126, 6.784, 11.086], [9.463, 0.41, 9.427], [5.751, 1.673, 12.531], [8.546, 9.016, 5.13], [8.125, 2.858, 12.536], [6.987, 0.029, 8.482], [0.841, 7.789, 6.987], [8.214, 6.169, 5.36], [1.482, 3.083, 5.756], [4.845, 4.882, 11.338], [6.241, 0.249, 11.873], [6.249, 7.796, 6.049], [5.566, 3.624, 7.005], [1.95, 5.213, 9.195], [6.643, 7.033, 11.862], [1.441, 1.219, 9.759], [2.477, 4.132, 6.524], [10.492, 2.224, 7.699], [2.487, 8.49, 13.571], [4.306, 7.533, 10.826], [3.252, 9.953, 9.685], [4.859, 6.595, 13.422], [5.664, 2.043, 7.317], [4.088, 3.887, 6.377], [4.992, 8.235, 8.376], [2.808, 0.826, 10.531], [6.736, 4.058, 5.956], [0.431, 5.684, 9.522], [9.41, 3.754, 5.773], [3.445, 0.391, 21.856], [8.041, 5.59, 16.24], [2.032, 5.648, 22.341], [0.48, 5.221, 18.054], [0.5, 0.225, 18.834], [8.653, 2.15, 23.82], [8.655, 9.145, 23.821], [5.81, 3.801, 19.197], [0.917, 0.399, 22.055], [6.168, 3.9, 22.056], [0.595, 9.149, 23.867], [7.764, 3.793, 19.495], [9.949, 0.398, 23.448], [8.038, 0.602, 18.169], [7.69, 7.196, 14.758], [2.033, 9.148, 22.341], [2.778, 7.398, 18.115], [8.654, 5.65, 23.823], [9.083, 4.59, 14.883], [9.287, 0.808, 19.764], [7.35, 1.847, 20.231], [1.602, 0.493, 14.789], [2.28, 5.738, 20.282], [7.642, 5.664, 20.258], [8.206, 7.49, 19.64], [7.612, 0.831, 16.176], [8.696, 7.393, 21.863], [3.403, 9.146, 23.814], [8.697, 0.394, 21.864], [0.595, 2.149, 23.868], [2.685, 0.429, 19.513], [1.95, 2.141, 20.201], [0.991, 3.427, 18.579], [6.169, 0.401, 22.055], [3.444, 3.895, 21.857], [0.916, 3.898, 22.053], [4.696, 7.398, 23.442], [5.905, 5.558, 16.094], [7.285, 9.149, 22.348], [2.031, 2.149, 22.34], [7.525, 9.336, 20.164], [5.843, 2.148, 23.869], [7.297, 9.479, 15.674], [2.964, 3.772, 18.349], [9.559, 6.886, 16.503], [4.696, 0.397, 23.441], [9.949, 3.898, 23.446], [0.812, 0.417, 16.629], [2.868, 0.408, 17.373], [0.918, 7.398, 22.054], [6.17, 7.4, 22.057], [4.058, 4.322, 19.786], [4.696, 3.898, 23.441], [5.843, 5.648, 23.869], [9.474, 0.236, 15.775], [5.183, 7.337, 17.682], [10.052, 7.78, 19.189], [7.283, 2.149, 22.347], [3.402, 2.146, 23.811], [3.404, 5.65, 23.812], [0.596, 5.647, 23.867], [9.949, 7.397, 23.446], [2.457, 8.978, 20.215], [0.717, 7.149, 17.753], [3.446, 7.394, 21.856], [5.233, 9.028, 18.674], [0.567, 8.829, 16.527], [8.694, 3.897, 21.864], [7.284, 5.649, 22.349], [5.843, 9.15, 23.868], [6.126, 0.243, 19.1], [10.106, 8.598, 13.619], [7.093, 2.062, 14.79], [0.656, 2.341, 17.045], [2.678, 0.404, 12.106], [5.626, 0.862, 17.011], [6.091, 8.319, 14.416], [3.106, 7.284, 19.905], [10.077, 4.46, 12.202], [4.497, 1.162, 19.548], [7.198, 7.089, 17.913], [0.999, 7.666, 13.151], [9.263, 8.602, 15.395], [8.144, 4.186, 17.635], [4.23, 10.363, 14.669], [3.408, 4.866, 14.955], [9.717, 2.702, 19.56], [3.576, 2.384, 15.376], [2.696, 10.22, 13.723], [5.063, 5.218, 14.616], [1.187, 3.477, 14.442], [4.84, 8.023, 15.904], [10.496, 4.659, 13.9], [4.641, 6.337, 19.518], [0.91, 6.162, 14.032], [4.073, 0.882, 16.142]]}, "structure_after_r2SCAN": {"cell_angstrom": [10.5, 10.5, 29.0], "elements": "O O O Si O O Si O O Si Si Si O O Si Si O Si O Si O Si Si Si O O Si O Si O O O Si Si O O Si O O Si O O Si O O O O O O O O O O Si O Si Si O O Si O O O O O O O O Si O O O O Hf Hf O O O O O O O O Hf Hf O O Hf O O O Hf O O O O Hf Hf O O O O Hf O Hf O O O Hf O Hf Hf O O O O O Hf Hf Hf O O O Hf Hf O O Hf O Hf O O O Hf O Hf O O O O Hf O Hf O O O O O Zr Ge O O O Ge Zr O O O O O Ge Ge O O Ge O O Ge", "tags": "011011110011110001000010000011011101011110111101000011001110011110001010212112212221211212111111112222111222212212111221122122111222221121122211111111111111111111111111", "positions_angstrom": [[9.99, 1.163, 5.328], [7.502, 0.777, 10.973], [6.487, 9.78, 12.983], [6.334, 0.602, 7.117], [10.323, 8.251, 9.276], [5.983, 4.195, 13.517], [6.682, 2.747, 13.284], [3.7, 2.278, 10.417], [8.33, 4.993, 7.82], [7.31, 4.896, 9.084], [10.449, 1.66, 9.237], [4.46, 8.914, 9.81], [7.839, 8.847, 10.188], [9.9, 2.724, 10.315], [10.016, 8.405, 7.708], [2.273, 7.023, 6.938], [2.165, 5.665, 6.04], [7.639, 7.33, 10.62], [5.89, 4.426, 8.404], [10.462, 2.546, 6.117], [2.137, 4.033, 8.109], [7.879, 7.685, 5.894], [3.584, 3.724, 11.218], [8.198, 4.75, 6.203], [9.816, 9.944, 7.207], [5.176, 10.099, 6.565], [4.969, 8.501, 6.787], [7.59, 0.715, 6.099], [2.712, 3.434, 14.287], [7.016, 6.448, 9.435], [8.616, 7.689, 7.332], [3.215, 3.334, 12.737], [8.987, 3.54, 11.356], [-0.019, 6.995, 10.284], [2.608, 6.528, 8.463], [7.838, 4.177, 10.391], [9.007, 10.452, 5.882], [1.129, 7.302, 11.365], [2.414, 4.635, 10.568], [7.986, 10.384, 9.736], [5.341, 9.963, 10.712], [3.49, 7.952, 6.343], [5.029, 6.464, 11.658], [9.081, 6.774, 11.056], [9.467, 0.392, 9.427], [5.696, 1.748, 12.425], [8.546, 9.016, 5.13], [8.108, 2.855, 12.524], [6.987, 0.029, 8.482], [0.841, 7.789, 6.987], [8.214, 6.169, 5.36], [1.482, 3.083, 5.756], [4.786, 4.906, 11.21], [6.197, 0.313, 11.808], [6.249, 7.796, 6.049], [5.566, 3.624, 7.005], [1.902, 5.222, 9.169], [6.556, 7.063, 11.802], [1.426, 1.242, 9.7], [2.477, 4.132, 6.524], [10.492, 2.224, 7.699], [2.42, 8.485, 13.441], [4.234, 7.586, 10.778], [3.242, 9.991, 9.555], [4.725, 6.599, 13.3], [5.664, 2.043, 7.317], [4.088, 3.887, 6.377], [4.992, 8.235, 8.376], [2.809, 0.855, 10.417], [6.736, 4.058, 5.956], [0.363, 5.673, 9.42], [9.41, 3.754, 5.773], [3.205, 0.338, 21.599], [7.868, 5.606, 16.07], [1.792, 5.595, 22.084], [0.324, 5.206, 17.759], [0.33, 0.19, 18.597], [8.413, 2.096, 23.564], [8.415, 9.092, 23.565], [5.608, 3.734, 18.925], [0.677, 0.346, 21.799], [5.928, 3.847, 21.799], [0.355, 9.096, 23.611], [7.554, 3.756, 19.266], [9.709, 0.345, 23.191], [7.897, 0.551, 17.965], [7.53, 7.184, 14.554], [1.793, 9.095, 22.084], [2.617, 7.343, 17.863], [8.414, 5.597, 23.566], [8.983, 4.606, 14.768], [9.126, 0.776, 19.544], [7.149, 1.793, 19.984], [1.492, 0.506, 14.584], [2.044, 5.678, 20.02], [7.425, 5.621, 20.011], [8.026, 7.448, 19.419], [7.502, 0.793, 16.003], [8.456, 7.34, 21.606], [3.163, 9.093, 23.557], [8.457, 0.34, 21.608], [0.354, 2.096, 23.612], [2.506, 0.382, 19.294], [1.755, 2.107, 19.95], [0.787, 3.415, 18.326], [5.929, 0.348, 21.798], [3.204, 3.842, 21.601], [0.676, 3.845, 21.796], [4.456, 7.345, 23.186], [5.738, 5.571, 15.961], [7.045, 9.096, 22.092], [1.791, 2.096, 22.083], [7.321, 9.28, 19.927], [5.602, 2.095, 23.612], [7.162, 9.436, 15.56], [2.767, 3.721, 18.07], [9.354, 6.92, 16.337], [4.456, 0.344, 23.184], [9.709, 3.844, 23.19], [0.658, 0.393, 16.401], [2.715, 0.365, 17.162], [0.678, 7.344, 21.798], [5.93, 7.347, 21.8], [3.852, 4.212, 19.527], [4.456, 3.845, 23.185], [5.603, 5.595, 23.613], [9.335, 0.208, 15.514], [4.979, 7.32, 17.496], [9.875, 7.73, 18.974], [7.043, 2.096, 22.09], [3.162, 2.093, 23.554], [3.163, 5.596, 23.556], [0.356, 5.594, 23.61], [9.709, 7.344, 23.19], [2.235, 8.912, 19.957], [0.541, 7.143, 17.521], [3.206, 7.341, 21.599], [5.008, 9.0, 18.509], [0.43, 8.809, 16.279], [8.454, 3.844, 21.608], [7.044, 5.596, 22.092], [5.603, 9.097, 23.612], [5.938, 0.219, 18.889], [10.023, 8.59, 13.408], [6.943, 2.13, 14.731], [0.454, 2.306, 16.817], [2.683, 0.409, 11.974], [5.496, 0.821, 16.844], [5.946, 8.345, 14.265], [2.904, 7.212, 19.659], [10.045, 4.489, 12.136], [4.309, 1.146, 19.322], [7.008, 7.094, 17.707], [0.937, 7.64, 13.065], [9.115, 8.584, 15.164], [7.982, 4.186, 17.438], [4.143, 10.356, 14.506], [3.292, 4.862, 14.821], [9.521, 2.672, 19.322], [3.495, 2.376, 15.24], [2.615, 10.213, 13.573], [4.937, 5.22, 14.471], [1.104, 3.461, 14.305], [4.681, 8.03, 15.724], [10.424, 4.674, 13.84], [4.437, 6.251, 19.297], [0.806, 6.193, 14.037], [3.953, 0.861, 15.98]]}, "run_times": ["melt and quench of 2 cells with the learned potential PET-MAD, 64 runs (168 atoms): 2,061 to 5,232 s each on 4 vCPUs (AMD EPYC, Intel Xeon).", "r²SCAN relaxation, 128 runs (168 atoms): 105 to 713 s each on 16 vCPUs (AMD EPYC, Intel Xeon).", "HSE06 single point, 3 runs (168 atoms): 410 to 518 s each on 16 vCPUs (AMD EPYC)."]}